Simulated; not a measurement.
{"series": "exchange with a surface group, as the crystal changes (reaction: Mg(C₅H₅)₂(g) + NH₂* → NH(MgC₅H₅)* + C₅H₆(g); face: (10-10); cover of the other sites: none; other atom's group: H)", "what_changes": "the crystal", "about": "These values are gathered from the members' own records, and the series may have further members that aren't given here. A pair of members is compared in the methods that have both. The methods disagree on it if two put it in opposite orders, each by more than any stated margin, and it's otherwise too close to tell if one is within that margin. Signs are counted likewise. A percentage is null where the mean size is within the margin. Agreement between methods doesn't show that they're right.", "quantities": [{"quantity": "the barrier from the lowest earlier minimum on the surface to the saddle, in eV", "methods_and_checks": ["Plane-wave PAW DFT on slabs in the DFT code, with no zero-point terms. A learned potential proposed the structures, r²SCAN+rVV10 converged them, and any other method is a single point on those. This sort of step hasn't been checked against measurements. Where 17 of our saddles' energies from the gas were set against experiments, mostly for small molecules on silicon and metals, r²SCAN+rVV10 was off by 0.38 eV on average (70% of their mean size), and too low in 16. On the same structures the error was 0.30 eV (55%) in rev-vdW-DF2, 0.28 eV (51%) in RPBE. RPBE has no dispersion term, so can put a state that dispersion binds, as it does a large adsorbed molecule, far too high. The methods' agreement is therefore also counted without it."], "members": [{"member": "AlN, at a surface Al atom", "note": "Its value was withheld."}, {"member": "Al₀.₂₅Ga₀.₇₅N, at a surface Ga atom", "note": "Its own record lists a doubt. Its path starts with one bond already parted, for which no saddle was located. Its path starts with a bond already parted, so its barrier may be only a later part's.", "r²SCAN+rVV10": 1.71, "HSE06-D3(BJ)": 1.75, "rev-vdW-DF2": 1.56, "RPBE": 1.59, "ωB97M-V": 1.85}, {"member": "GaN, at a surface Ga atom", "note": "Its own record lists a doubt. Its path starts with one bond already parted, for which no saddle was located. Its path starts with a bond already parted, so its barrier may be only a later part's.", "r²SCAN+rVV10": 1.74, "HSE06-D3(BJ)": 1.77, "rev-vdW-DF2": 1.59, "RPBE": 1.61, "ωB97M-V": 1.86}, {"member": "InN, at a surface In atom", "note": "Its own record lists a doubt. Its path starts with one bond already parted, for which no saddle was located. Its path starts with a bond already parted, so its barrier may be only a later part's.", "r²SCAN+rVV10": 2.45, "HSE06-D3(BJ)": 2.6, "rev-vdW-DF2": 2.19, "RPBE": 1.96}, {"member": "In₀.₂₅Ga₀.₇₅N, at a surface Ga atom", "note": "Its own record lists a doubt. Its path starts with one bond already parted, for which no saddle was located. Its path starts with a bond already parted, so its barrier may be only a later part's. Its largest rise ends at a product far above its lowest. In its lowest product a fragment is also bonded to a further atom of the surface, and other members may have missed such a form.", "r²SCAN+rVV10": 1.78, "HSE06-D3(BJ)": 1.85, "rev-vdW-DF2": 1.61, "RPBE": 1.5, "ωB97M-V": 1.84}], "agreement": {"margin": 0.03, "all methods but RPBE": {"on_each_member's_sign": {"agree": 4, "disagree": 0}, "on_each_pair's_order": {"agree": 3, "disagree": 0, "too_close_to_tell": 3}}, "all methods": {"on_each_member's_sign": {"agree": 4, "disagree": 0}, "on_each_pair's_order": {"agree": 3, "disagree": 2, "too_close_to_tell": 1}}, "HSE06-D3(BJ) against r²SCAN+rVV10": {"on_each_member's_sign": {"agree": 4, "disagree": 0}, "on_each_pair's_order": {"agree": 5, "disagree": 0, "too_close_to_tell": 1}, "mean_difference": 0.0725, "mean_absolute_difference_as_percent_of_the_mean_size": 3.8, "mean_absolute_difference_in_changes_between_members_as_percent_of_their_mean_size": 17.3}, "rev-vdW-DF2 against r²SCAN+rVV10": {"on_each_member's_sign": {"agree": 4, "disagree": 0}, "on_each_pair's_order": {"agree": 4, "disagree": 0, "too_close_to_tell": 2}, "mean_difference": -0.182, "mean_absolute_difference_as_percent_of_the_mean_size": 9.5, "mean_absolute_difference_in_changes_between_members_as_percent_of_their_mean_size": 15.5}, "ωB97M-V against r²SCAN+rVV10": {"on_each_member's_sign": {"agree": 3, "disagree": 0}, "on_each_pair's_order": {"agree": 0, "disagree": 0, "too_close_to_tell": 3}, "mean_difference": 0.107, "mean_absolute_difference_as_percent_of_the_mean_size": 6.1, "mean_absolute_difference_in_changes_between_members_as_percent_of_their_mean_size": 114.3}, "RPBE against r²SCAN+rVV10": {"on_each_member's_sign": {"agree": 4, "disagree": 0}, "on_each_pair's_order": {"agree": 3, "disagree": 2, "too_close_to_tell": 1}, "mean_difference": -0.255, "mean_absolute_difference_as_percent_of_the_mean_size": 13.3, "mean_absolute_difference_in_changes_between_members_as_percent_of_their_mean_size": 55.8}}}, {"quantity": "the largest rise on the whole way from the reactants to the products, any desorption included, in eV", "methods_and_checks": ["Plane-wave PAW DFT on slabs in the DFT code, with no zero-point terms. A learned potential proposed the structures, r²SCAN+rVV10 converged them, and any other method is a single point on those. This sort of step hasn't been checked against measurements. Where 17 of our saddles' energies from the gas were set against experiments, mostly for small molecules on silicon and metals, r²SCAN+rVV10 was off by 0.38 eV on average (70% of their mean size), and too low in 16. On the same structures the error was 0.30 eV (55%) in rev-vdW-DF2, 0.28 eV (51%) in RPBE. RPBE has no dispersion term, so can put a state that dispersion binds, as it does a large adsorbed molecule, far too high. The methods' agreement is therefore also counted without it."], "members": [{"member": "AlN, at a surface Al atom", "note": "Its value was withheld."}, {"member": "Al₀.₂₅Ga₀.₇₅N, at a surface Ga atom", "note": "Its own record lists a doubt. Its path starts with one bond already parted, for which no saddle was located. Its path starts with a bond already parted, so its barrier may be only a later part's.", "r²SCAN+rVV10": 1.76, "HSE06-D3(BJ)": 1.84, "rev-vdW-DF2": 1.56, "RPBE": 1.59, "ωB97M-V": 1.85}, {"member": "GaN, at a surface Ga atom", "note": "Its own record lists a doubt. Its path starts with one bond already parted, for which no saddle was located. Its path starts with a bond already parted, so its barrier may be only a later part's.", "r²SCAN+rVV10": 1.9, "HSE06-D3(BJ)": 1.98, "rev-vdW-DF2": 1.59, "RPBE": 1.61, "ωB97M-V": 1.94}, {"member": "InN, at a surface In atom", "note": "Its own record lists a doubt. Its path starts with one bond already parted, for which no saddle was located. Its path starts with a bond already parted, so its barrier may be only a later part's.", "r²SCAN+rVV10": 2.45, "HSE06-D3(BJ)": 2.6, "rev-vdW-DF2": 2.19, "RPBE": 1.96}, {"member": "In₀.₂₅Ga₀.₇₅N, at a surface Ga atom", "note": "Its own record lists a doubt. Its path starts with one bond already parted, for which no saddle was located. Its path starts with a bond already parted, so its barrier may be only a later part's. Its largest rise ends at a product far above its lowest. In its lowest product a fragment is also bonded to a further atom of the surface, and other members may have missed such a form.", "r²SCAN+rVV10": 2.39, "HSE06-D3(BJ)": 2.5, "rev-vdW-DF2": 2.0, "RPBE": 1.5, "ωB97M-V": 2.46}], "agreement": {"margin": 0.03, "all methods but RPBE": {"on_each_member's_sign": {"agree": 4, "disagree": 0}, "on_each_pair's_order": {"agree": 5, "disagree": 0, "too_close_to_tell": 1}}, "all methods": {"on_each_member's_sign": {"agree": 4, "disagree": 0}, "on_each_pair's_order": {"agree": 3, "disagree": 2, "too_close_to_tell": 1}}, "HSE06-D3(BJ) against r²SCAN+rVV10": {"on_each_member's_sign": {"agree": 4, "disagree": 0}, "on_each_pair's_order": {"agree": 6, "disagree": 0}, "mean_difference": 0.105, "mean_absolute_difference_as_percent_of_the_mean_size": 4.9, "mean_absolute_difference_in_changes_between_members_as_percent_of_their_mean_size": 9.4}, "rev-vdW-DF2 against r²SCAN+rVV10": {"on_each_member's_sign": {"agree": 4, "disagree": 0}, "on_each_pair's_order": {"agree": 5, "disagree": 0, "too_close_to_tell": 1}, "mean_difference": -0.29, "mean_absolute_difference_as_percent_of_the_mean_size": 13.6, "mean_absolute_difference_in_changes_between_members_as_percent_of_their_mean_size": 24.2}, "ωB97M-V against r²SCAN+rVV10": {"on_each_member's_sign": {"agree": 3, "disagree": 0}, "on_each_pair's_order": {"agree": 3, "disagree": 0}, "mean_difference": 0.0667, "mean_absolute_difference_as_percent_of_the_mean_size": 3.3, "mean_absolute_difference_in_changes_between_members_as_percent_of_their_mean_size": 7.9}, "RPBE against r²SCAN+rVV10": {"on_each_member's_sign": {"agree": 4, "disagree": 0}, "on_each_pair's_order": {"agree": 3, "disagree": 2, "too_close_to_tell": 1}, "mean_difference": -0.46, "mean_absolute_difference_as_percent_of_the_mean_size": 21.6, "mean_absolute_difference_in_changes_between_members_as_percent_of_their_mean_size": 92.2}}}, {"quantity": "the saddle's energy from the gas, in eV", "methods_and_checks": ["Plane-wave PAW DFT on slabs in the DFT code, with no zero-point terms. A learned potential proposed the structures, r²SCAN+rVV10 converged them, and any other method is a single point on those. This sort of step hasn't been checked against measurements. Where 17 of our saddles' energies from the gas were set against experiments, mostly for small molecules on silicon and metals, r²SCAN+rVV10 was off by 0.38 eV on average (70% of their mean size), and too low in 16. On the same structures the error was 0.30 eV (55%) in rev-vdW-DF2, 0.28 eV (51%) in RPBE. RPBE has no dispersion term, so can put a state that dispersion binds, as it does a large adsorbed molecule, far too high. The methods' agreement is therefore also counted without it."], "members": [{"member": "AlN, at a surface Al atom", "note": "Its own record lists a doubt. A deeper minimum, in which a bond had already parted, isn't counted. Its path starts with a bond already parted, so its barrier may be only a later part's. In its lowest product a fragment is also bonded to a further atom of the surface, and other members may have missed such a form.", "r²SCAN+rVV10": -0.12, "HSE06-D3(BJ)": -0.5, "rev-vdW-DF2": -0.08, "RPBE": 1.47, "ωB97M-V": -0.22}, {"member": "Al₀.₂₅Ga₀.₇₅N, at a surface Ga atom", "note": "Its own record lists a doubt. Its path starts with one bond already parted, for which no saddle was located. Its path starts with a bond already parted, so its barrier may be only a later part's.", "r²SCAN+rVV10": -1.61, "HSE06-D3(BJ)": -1.95, "rev-vdW-DF2": -1.47, "RPBE": 0.32, "ωB97M-V": -1.66}, {"member": "GaN, at a surface Ga atom", "note": "Its own record lists a doubt. Its path starts with one bond already parted, for which no saddle was located. Its path starts with a bond already parted, so its barrier may be only a later part's.", "r²SCAN+rVV10": -1.69, "HSE06-D3(BJ)": -2.02, "rev-vdW-DF2": -1.54, "RPBE": 0.25, "ωB97M-V": -1.76}, {"member": "InN, at a surface In atom", "note": "Its own record lists a doubt. Its path starts with one bond already parted, for which no saddle was located. Its path starts with a bond already parted, so its barrier may be only a later part's.", "r²SCAN+rVV10": -0.15, "HSE06-D3(BJ)": -0.33, "rev-vdW-DF2": -0.07, "RPBE": 1.33}, {"member": "In₀.₂₅Ga₀.₇₅N, at a surface Ga atom", "note": "Its own record lists a doubt. Its path starts with one bond already parted, for which no saddle was located. Its path starts with a bond already parted, so its barrier may be only a later part's. Its largest rise ends at a product far above its lowest. In its lowest product a fragment is also bonded to a further atom of the surface, and other members may have missed such a form.", "r²SCAN+rVV10": -0.96, "HSE06-D3(BJ)": -1.15, "rev-vdW-DF2": -0.85, "RPBE": 0.74, "ωB97M-V": -1.01}], "agreement": {"margin": 0.03, "all methods but RPBE": {"on_each_member's_sign": {"agree": 5, "disagree": 0}, "on_each_pair's_order": {"agree": 9, "disagree": 0, "too_close_to_tell": 1}}, "all methods": {"on_each_member's_sign": {"agree": 0, "disagree": 5}, "on_each_pair's_order": {"agree": 9, "disagree": 1}}, "HSE06-D3(BJ) against r²SCAN+rVV10": {"on_each_member's_sign": {"agree": 5, "disagree": 0}, "on_each_pair's_order": {"agree": 9, "disagree": 0, "too_close_to_tell": 1}, "mean_difference": -0.284, "mean_absolute_difference_as_percent_of_the_mean_size": 31.3, "mean_absolute_difference_in_changes_between_members_as_percent_of_their_mean_size": 12.0}, "rev-vdW-DF2 against r²SCAN+rVV10": {"on_each_member's_sign": {"agree": 5, "disagree": 0}, "on_each_pair's_order": {"agree": 9, "disagree": 0, "too_close_to_tell": 1}, "mean_difference": 0.104, "mean_absolute_difference_as_percent_of_the_mean_size": 11.5, "mean_absolute_difference_in_changes_between_members_as_percent_of_their_mean_size": 6.1}, "ωB97M-V against r²SCAN+rVV10": {"on_each_member's_sign": {"agree": 4, "disagree": 0}, "on_each_pair's_order": {"agree": 6, "disagree": 0}, "mean_difference": -0.0675, "mean_absolute_difference_as_percent_of_the_mean_size": 6.2, "mean_absolute_difference_in_changes_between_members_as_percent_of_their_mean_size": 3.2}, "RPBE against r²SCAN+rVV10": {"on_each_member's_sign": {"agree": 0, "disagree": 5}, "on_each_pair's_order": {"agree": 9, "disagree": 0, "too_close_to_tell": 1}, "mean_difference": 1.73, "mean_absolute_difference_as_percent_of_the_mean_size": 190.7, "mean_absolute_difference_in_changes_between_members_as_percent_of_their_mean_size": 27.4}}}]}